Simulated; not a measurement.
{"formula": "Li2Pt3B", "space_group": "P4_332", "property": "sound speeds, the Debye temperature, and rough estimates of the thermal conductivity", "method": {"name": "Christoffel's equation for sound, starting from the crystal as relaxed in vdW-DF-cx", "program": "VASP 6.6.1", "in_general": "The elastic constants, from strained cells in the ground state's own method, give the speeds and the Debye temperature. Cahill's model gives the conductivity of a glass, and Slack's formula a rough one for the crystal, with no scattering calculated and the anharmonicity guessed from Poisson's ratio. In our test on 51 measured crystals, with r²SCAN's elastic constants, Slack's was typically off by a factor of 2.6, either way. The ground state's own program gives the stresses. Our own scripts fit the elastic constants to them, and apply the published formulas."}, "structure": {"cell": {"a": 6.784}, "sites": [["Li", "8c", 0.4465, 0.4465, 0.4465], ["Pt", "12d", 0.125, 0.6889, 0.5611], ["B", "4a", 0.125, 0.125, 0.125]], "relaxed_in": "vdW-DF-cx", "starting_structure": "a measured one from the Crystallography Open Database"}, "values": {"longitudinal_sound_speed_of_a_polycrystal_in_km/s": null, "shear_sound_speed_of_a_polycrystal_in_km/s": null, "Debye_mean_of_the_sound_speeds_in_km/s": null, "highest_sound_speed_in_any_direction_in_km/s": null, "lowest_sound_speed_in_any_direction_in_km/s": null, "acoustic_impedance_of_a_polycrystal_in_MRayl": null, "Debye_temperature_from_the_elastic_constants_in_K": null, "least_lattice_thermal_conductivity_at_300_K_by_Cahill's_model_in_W/(m_K)": null, "lattice_thermal_conductivity_at_300_K_by_Slack's_formula_in_W/(m_K)": null}, "notes_on_the_results": {"notes": ["Sound, from the elastic constants by VASP's vdW-DF-cx: not settled. Two cells with opposite strains lie on average 6.69 meV per atom lower than they would if their stress were linear in the strain, so the stresses give no reliable elastic constants. That happens where a strain of that size tips the atoms towards another arrangement."]}, "run_times": {"this_calculation": ["The learned potential PET-OMat, finite-difference Hessian to precondition DFT's relaxation, 3 runs (24 atoms): 10 to 11 s each on 4 vCPUs, summing to 32 s.", "VASP, vdW-DF-cx relaxation in a fixed cell for the elastic constants, 3 runs (24 atoms, 9×9×9 k-mesh): from 4.8 min (2 steps) to 77 min (11 steps) on 32 vCPUs, summing to 2.4 h.", "VASP, vdW-DF-cx single point for the elastic constants (24 atoms, 9×9×9 k-mesh): 2.4 min on 32 vCPUs (AMD EPYC).", "Together these used 78 vCPU-hours."]}}